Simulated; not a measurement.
{"step": "SiH2F* → SiH2* + F*", "face": "CoSi₂(110)", "about": "Part of a network of reactions for the thermal atomic layer deposition of CoSi2 on itself. The slab was cut from the crystal at rev-vdW-DF2's lattice (a = 5.349 Å), and is 7.6 Å thick, with its lowest 60% of atoms held and Co and Si outermost. In rev-vdW-DF2 its surface energy is 16% above that of the lowest face that was tried, (111), at chemical potentials midway between those of the film's equilibria with its two neighbouring solids. In rev-vdW-DF2's tests of this slab with Cl, CO and an adatom, a finer k-mesh than the energies' moved an energy of adsorption by up to 0.03 eV (1.8%), a wider cell (where the site was the same) by 0.02 eV (1.3%), and more held layers by 0.03 eV (1.8%), where the percentages are of those energies' mean size.", "method": "Plane-wave PAW DFT in our DFT code. rev-vdW-DF2 made the structures and vibrations, from starts that learned potentials proposed, and r²SCAN+rVV10, optB88-vdW and RPBE are single points on those structures. optB88-vdW is close kin to rev-vdW-DF2, so their agreement shows little, and RPBE has no dispersion, so it binds large fragments too weakly. A star marks what is adsorbed. Each fragment is alone in its cell on a clean face, where a film that grows is crowded and rough. Energies are electronic, with no zero-point energy unless they say so. The slab is Co30Si60, with its lowest 54 atoms held, in a cell of 1.21 nm² by 25 Å, with a dipole correction. Its k-mesh is 2×2 shifted for structures and 3×3 shifted for energies, which are extrapolated from a Gaussian smearing of 0.2 eV. Each energy had a search for lower electronic states. rev-vdW-DF2's also tested for a magnet, and the other methods have spin only where it found one. Wavenumbers are with the slab held still, so by the reduced mass the stretch of a bond to one of its atoms is too low, by up to about half where that atom is much the lighter. Reactants and products are each at their lowest found, and apart, from runs that aren't among those timed here. Atoms count as bonded within 1.22 times the sum of their covalent radii plus 0.1 Å, and hollows of different stacking aren't told apart.", "search": "The learned potential PET-MAD began 18 scans and 40 guesses with the bonds half made, and refined the lowest, which it also tried at 24 other places. Another learned potential climbed from 32 copies of the lowest tops. DFT tried 2 of the lowest paths, and a lower one may exist. Moves between sites and conformers are taken to be faster than the step. One calculator jumped between all these structures, which is the likely cause of any warning on its trajectory's energy.", "known_errors": ["Against 15 barriers of small molecules on Ru, Rh, Ir and NiAl, derived from measurements (three are those of functionals that match molecular beams, one of them RPBE), the mean absolute error was 0.41 eV (46% of the mean size) in rev-vdW-DF2, 0.50 (55%) in r²SCAN+rVV10, 0.35 (39%) in optB88-vdW and 0.16 (18%) in RPBE. On average rev-vdW-DF2 put the 7 from the gas 0.56 eV (77%) too low, the 5 splittings on the surface 0.29 eV (31%) too low and the 3 recombinations 0.28 eV (22%) too high. In rev-vdW-DF2, 29 differences between them of over 0.2 eV (0.87 on average) were 58% off, and 86% had the right sign. So rev-vdW-DF2 missed our pass mark (0.2 eV and 25%, with differences under 50% off and 85% right in sign). RPBE met it. Trends between faces are barely tested. No measured case had a halogen, a precursor or a large ligand, or was on Mo or a silicide.", "A random 162 steps were searched again on PET-MAD alone, about three times as hard and from another seed. In rev-vdW-DF2 its top was over 0.1 eV lower (about 14% of a typical barrier) in 24, and that much higher in 11. Only 10 of the lower ones were converged saddles that lead to the products, and those were at most 0.5 eV lower.", "As a test of the program alone, VASP made r²SCAN+rVV10 single points on the same structures for 1099 steps of smaller fragments without spin. Its barriers differed from our DFT code's by a mean 0.004 eV (0.6% of their mean size), and by at most 0.03."], "outcome": "The top is a saddle that was converged on DFT's forces, with a negative curvature along its mode. DFT relaxations from its two sides gave the structures before and after it. Those could stop at 0.05 eV/Å, so either may be a shelf and no true minimum.", "top_above_the_reactants_eV": {"rev-vdW-DF2": 0.79, "r²SCAN+rVV10": 0.9, "optB88-vdW": 0.76, "RPBE": 0.91, "range": "0.15 eV, 18% of their mean size (0.14 eV without RPBE)"}, "reaction_energy_eV": {"rev-vdW-DF2": 0.22, "r²SCAN+rVV10": 0.17, "optB88-vdW": 0.29, "RPBE": 0.27, "range": "0.12 eV, 51% of their mean size (0.12 eV without RPBE)", "signs": "agree"}, "rates": {"about": "By transition-state theory, at kT/h over the highest in free energy of the top and the two sides, with no tunnelling, diffusion or count of equivalent paths. Where two fragments meet, a constant is per site, and is to be multiplied by both coverages. The adsorbate's atoms vibrate harmonically on a rigid slab, with imaginary modes and those under 50 cm⁻¹ raised to that, which understates the entropy of what is loosely bound.", "°C": [200, 300, 400], "forward": {"rev-vdW-DF2_zero_point_change_to_the_top_eV": -0.03, "rev-vdW-DF2_prefactor_over_the_top_at_300_°C_per_s": "5.2e+12", "log10_rate_constant_per_s": {"rev-vdW-DF2": [4.7, 6.1, 7.1], "r²SCAN+rVV10": [3.5, 5.2, 6.3], "optB88-vdW": [4.9, 6.3, 7.3], "RPBE": [3.3, 5.0, 6.2], "range": [1.6, 1.3, 1.1], "range_without_RPBE": [1.4, 1.1, 1.0]}}, "backward": {"rev-vdW-DF2_zero_point_change_to_the_top_eV": 0.02, "rev-vdW-DF2_prefactor_over_the_top_at_300_°C_per_s": "6.1e+12", "log10_rate_constant_per_s": {"rev-vdW-DF2": [6.6, 7.7, 8.5], "r²SCAN+rVV10": [4.8, 6.3, 7.2], "optB88-vdW": [7.5, 8.5, 9.1], "RPBE": [5.8, 7.1, 7.9], "range": [2.7, 2.2, 1.9], "range_without_RPBE": [2.7, 2.2, 1.9]}}}, "in_rev-vdW-DF2": {"apart": {"SiH2F*": "Si to 1 Co and 1 Si; H to 1 Co", "F*": "F to 1 Si", "SiH2*": "Si to 1 Co and 2 Si; H to 1 Co"}, "along_the_path": {"before": {"eV_against_the_top_on_the_structures_mesh": -0.36, "parting_F1–Si2_Å": 1.64, "bonded": "Si to 1 Co and 1 Si"}, "top": {"eV_against_the_top_on_the_structures_mesh": 0.0, "parting_F1–Si2_Å": 2.15, "bonded": "F to 1 Si; Si to 1 Co and 2 Si"}, "after": {"eV_against_the_top_on_the_structures_mesh": -0.38, "parting_F1–Si2_Å": 3.17, "bonded": "F to 1 Si; Si to 1 Co and 1 Si"}}, "at_the_top": {"bonds_to_the_slab_Å": {"F1–Si(s)": [1.77], "Si2–Co(s)": [2.21], "Si2–Si(s)": [2.62, 2.71]}, "own_bonds_Å": {"F1–Si2": 2.15, "Si2–H3": 1.49, "Si2–H4": 1.5}, "bader_charge_e": -0.43, "bader_charges_e": {"F1": -0.88, "Si2": 1.71, "H3": -0.65, "H4": -0.62}, "work_function_eV": {"clean": 5.09, "with_it": 5.0}, "d_band_centre_of_the_bonded_atoms_when_clean_eV": -1.17, "largest_move_of_a_slab_atom_Å": 0.21, "wavenumbers_cm-1": "180i 102 138 143 317 410 420 524 731 902 2121 2136", "structure_Å": "F1 0.00 0.00 1.70; Si2 -0.35 2.12 1.81; H3 -1.75 1.70 2.06; H4 0.27 2.43 3.14; Si(s) 0.48 0.27 0.02; Co(s) 0.88 2.52 0.01; Si(s) -1.00 3.95 0.04"}}, "run_times": ["a search for a fragment's poses with the learned potential PET-MAD (94 atoms): 190 s on 16 vCPUs (AMD EPYC).", "a search for a step's saddles with the learned potential PET-MAD (94 atoms): 1,284 s on 16 vCPUs (AMD EPYC).", "rev-vdW-DF2 search for a saddle and its ends in our DFT code, with the learned potential PET-MAD choosing the steps (94 atoms): 658 s on 16 vCPUs (AMD EPYC).", "rev-vdW-DF2 relaxation of a slab in our DFT code (90 atoms): 25 s on 16 vCPUs (AMD EPYC).", "rev-vdW-DF2 single point on a slab in our DFT code, with a search for lower electronic states, 3 runs (90 to 94 atoms): 59 to 476 s each on 16 vCPUs (AMD EPYC, Intel Xeon).", "r²SCAN+rVV10 single point on a slab in our DFT code, with a search for lower electronic states, 2 runs (90 to 94 atoms): 132 to 349 s each on 16 vCPUs (AMD EPYC, Intel Xeon).", "optB88-vdW single point on a slab in our DFT code, with a search for lower electronic states, 2 runs (90 to 94 atoms): 64 to 154 s each on 16 vCPUs (AMD EPYC, Intel Xeon).", "RPBE single point on a slab in our DFT code, with a search for lower electronic states, 2 runs (90 to 94 atoms): 38 to 106 s each on 16 vCPUs (AMD EPYC, Intel Xeon).", "searches for saddles and their ends with a learned potential, and not DFT (94 atoms): 8 s on one shared H100.", "rev-vdW-DF2 force constants of an adsorbate by finite differences in our DFT code (94 atoms): 312 s on 16 vCPUs (AMD EPYC)."]}